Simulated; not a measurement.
{"formula": "ZnCr2O4", "space_group": "Fd-3m", "property": "a calculation that gave no result", "of": "the formation energy and the cohesive energy", "method": {"name": "the RPA on formation and cohesion, starting from the crystal as relaxed in r²SCAN+U (U = 1 eV on Cr)", "program": "Our DFT code for the ground state", "in_general": "Exact exchange plus correlation in the random-phase approximation (RPA), on r²SCAN's orbitals, for the relaxed crystal, its elements and most free atoms, without vibrations. It takes metals and magnets. In our tests it missed 41 measured formation enthalpies by 0.05 eV per atom on average, and r²SCAN by 0.07. Twelve light insulators' cohesive energies were 0.1 to 0.4 eV per atom below the measurements in Goldzak et al. (2022). VASP gives the exchange and correlation energies. In a second check, our DFT code repeats them for the crystal and most elements, but no free atom. Our own scripts combine and extrapolate runs with several cutoffs, k-meshes, boxes and frozen cores."}, "notes": ["Its times may leave out other runs that it had begun."], "structure": {"origin_choice": 2, "cell": {"a": 8.33}, "sites": [["Zn", "8a", 0.125, 0.125, 0.125], ["Cr", "16d", 0.5, 0.5, 0.5], ["O", "32e", 0.2611, 0.2611, 0.2611]], "relaxed_in": "r²SCAN+U (U = 1 eV on Cr)", "starting_structure": "a measured one from the Crystallography Open Database"}, "notes_on_the_results": {"notes": ["On the k-mesh that its cell needs, one of the RPA's runs could outlast the 20 hours on 32 vCPUs that a run is given here."]}}